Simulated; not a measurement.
{"formula": "VMoO5", "space_group": "P4/n", "property": "relaxed structure and ground state", "method": {"name": "r²SCAN+D4", "program": "dft", "in_general": "The crystal is relaxed with density functional theory in a plane-wave PAW code, using r²SCAN+D4, with spin. That is r²SCAN, a meta-GGA functional, with the D4 correction for dispersion forces. DFT starts from a learned potential's guess (PET-MAD or PET-OMat) where that lies near the starting structure, and from the starting structure too where the guess goes far. A few collinear magnetic orders are tried wherever a moment survives, and the relaxation keeps the starting symmetry unless such an order lowers it. All this is at 0 K, for perfectly ordered crystals, without zero-point energy, spin–orbit coupling or a Hubbard U. D4 adds an attraction between pairs of atoms, whose strength goes by their elements, their numbers of neighbours and their estimated charges, and a term for triples. For many elements the pairs' strength can change abruptly with the number of neighbours, which put steps of up to 40 meV per atom in the energies of their measured crystals as we scaled the cells. Such steps turned up with Be, Na, Mg, K, Ca, Cr, Mn, Fe, Co, Ni, Rb, Sr, Tc, Ru, Pd, In, Sn, Cs, Ba, Eu, Re, Os, Tl and Pb, though seldom with some of them. Smaller ones, of up to about 7 meV per atom, also turned up with some of the other elements, most often Mo and W."}, "caution": "Some of these results are doubtful; see the notes after them.", "values": {"volume_Å3_per_atom": 13.22, "density_g_per_cm3": 4.07, "formation_energy_eV_per_atom": -2.353, "band_gap_eV": 1.25, "least_direct_gap_eV": 1.25, "magnetic_order": "antiferromagnetic", "net_spin_moment_μB_per_formula_unit": 0.0, "largest_atomic_spin_moment_μB": 0.61}, "structure": {"origin_choice": 2, "cell": {"a": 6.595, "c": 4.256}, "sites": [["V", "2c", 0.25, 0.25, 0.3441], ["Mo", "2a", 0.25, 0.75, 0], ["O", "2c", 0.25, 0.25, 0.719], ["O", "8g", 0.0349, 0.7103, 0.761]], "relaxed_in": "r²SCAN+D4", "starting_structure": "a measured one from the Crystallography Open Database", "before_relaxation": {"space_group": "P4/n", "origin_choice": 2, "cell": {"a": 6.608, "c": 4.265}, "sites": [["V", "2c", 0.25, 0.25, 0.3395], ["Mo", "2a", 0.25, 0.75, 0], ["O", "2c", 0.25, 0.25, 0.7327], ["O", "8g", 0.0377, 0.7034, 0.7597]]}}, "measured": ["Measured at an unlisted temperature: a = 6.608 Å and c = 4.265 Å (Acta Chemica Scandinavica 20, 722, 1966; COD 1535988). The relaxed volume is 0.6% smaller. In the measured cell, the relaxed fractional coordinates put every atom within 0.06 Å of its measured place."], "notes_on_the_results": {"notes": ["Relaxed VMoO₅: space group P4/n, 14 atoms in the primitive cell, 13.22 Å³ per atom, 4.07 g/cm³", "Neighbours: V has 5 O (1 at 1.60 and 4 at 1.95 Å) [VO₅ square pyramid]. Mo has 4 O at 1.77 Å [MoO₄ tetrahedron]. O1 has 1 V at 1.60 Å. O2 has 1 Mo at 1.77 Å and 1 V at 1.95 Å (Mo–O–V 153°). The shortest V–Mo distance is 3.61 Å.", "The strongest bonds, judged by their lengths, form layers, and the shortest contact between those is V–O at 2.66 Å. The longer bonds between the layers would make it count as three-dimensional if all were about 0.1 Å shorter, so calling it layered says little about how firmly the layers hold.", "DFT ends in this structure both from the starting structure and from a learned potential's guess.", "Formation energy: −2.353 eV per atom, from bcc V (space group Im-3m), bcc Mo (space group Im-3m) and O₂ molecules.", "Magnetism: antiferromagnetic, with no net moment. Spins are parallel out to 4.26 Å, and opposed in all of the V–V pairs at 4.85 Å and in all at 5.51 Å. The spins form alternating (100) layers, 3.3 Å apart. The moments within atomic spheres, whose radii are about 0.4 of each atom's shortest bond and so grow with it, are V ±0.61, O1 ±0.10 μB.", "This is the lowest state found from nine collinear starts. On the structure relaxed from parallel spins, rougher runs with fewer k-points give the states these energies in meV per V, by the share of V–V pairs that are opposed: all at 4.24 Å, none at 4.84 Å and none at 6.59 Å, −25; this order (none at 4.24 Å, all at 4.84 Å and none at 6.59 Å), −25; none at 4.24 Å, half at 4.84 Å and half at 6.59 Å, −12.9; all at 4.24 Å, half at 4.84 Å and half at 6.59 Å, −12.8; parallel, 0. With each relaxed and with the full k-points, this state lies 27 meV per V below parallel spins. The order that is lowest in the list has no final run to set against this one, so the pattern of the opposed spins is in doubt. The list leaves out further states, from −12.2 up.", "Band gap (r²SCAN+D4): 1.25 eV, direct, at M. The valence bands are as high at a point near k = (0.5, 0.5, 0.23), to within 0.01 eV. Here k is in the reciprocal axes of the conventional cell."], "on_the_method": {"caveats": ["The order that is lowest in the list has no final run to set against this one, so the pattern of the opposed spins is in doubt."]}}, "run_times": {"this_calculation": ["r²SCAN+D4 single point, 10 runs: from 5 s (14 atoms, 72 k-points, spin-polarised, light settings) to 38 s (14 atoms, 192 k-points, spin-polarised) on 4 vCPUs, summing to 3.1 min.", "r²SCAN+D4 single point, 4 runs (28 atoms, 32 k-points, spin-polarised, light settings): 8 to 10 s each on 16 vCPUs (AMD EPYC), summing to 34 s.", "r²SCAN+D4 relaxation, 7 runs (14 atoms): from 6 s (192 k-points, 2 steps) to 54 s (128 k-points, 13 steps) on 16 vCPUs, summing to 2.5 min.", "r²SCAN+D4 single point with band energies, 3 runs (14 atoms, 192 k-points, spin-polarised): from 13 s (bands at 11 k-points) to 25 s (bands at 70 k-points) on 16 vCPUs, summing to 58 s.", "Together these used 76 vCPU-minutes."]}}